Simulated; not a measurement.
{"series": "Loss of an alkene from OEt in M(OEt), in the gas", "what_changes": "the central atom, M", "about": "These values are gathered from the members' own records, and the series may have further members that aren't given here. A pair of members is compared in the methods that have both. The methods disagree on it if two put it in opposite orders, each by more than any stated margin, and it's otherwise too close to tell if one is within that margin. Signs are counted likewise. A percentage is null where the mean size is within the margin. Agreement between methods doesn't show that they're right.", "quantities": [{"quantity": "the reaction's enthalpy at 298 K, in kJ/mol", "methods_and_checks": ["Single points, in Gaussian bases, on PBE0-D3(BJ) structures, with shared vibrational and spin–orbit terms. CCSD(T) is in a triple-zeta basis, with MP2's correction to quadruple zeta. A member may never have been made. The check that follows covers only the members that are marked as within it. On 16 measured enthalpies of reductive elimination (of H2, CH4, SiH4 or a halogen, mostly from groups 13 and 14), ωB97M-V is off by a mean of 11 kJ/mol (3.7%), and passes the marks that were set beforehand."], "members": [{"member": "Li(OEt)", "ωB97M-V": 57.5, "PBE0-D3(BJ)": 73.2, "r²SCAN-D4": 66.7, "ωB97M(2)": 58.3, "CCSD(T)": 52.1}, {"member": "Cu(OEt)", "note": "CCSD(T) is unsure for Cu(OH), whose T1 diagnostic is 0.041.", "ωB97M-V": 49.2, "PBE0-D3(BJ)": 65.3, "r²SCAN-D4": 62.1, "ωB97M(2)": 51.7, "CCSD(T)": 50.8}, {"member": "Ag(OEt)", "note": "The DFT code warned of the saddle in ωB97M-V (changed spin), so that method's value is less sure. Its own record has more doubts.", "ωB97M-V": 54.1, "PBE0-D3(BJ)": 70.9, "r²SCAN-D4": 68.5, "ωB97M(2)": 55.8, "CCSD(T)": 52.1}, {"member": "Ga(OEt)", "ωB97M-V": 50.7, "PBE0-D3(BJ)": 66.2, "r²SCAN-D4": 61.0, "ωB97M(2)": 52.8, "CCSD(T)": 46.7}, {"member": "In(OEt)", "ωB97M-V": 50.9, "PBE0-D3(BJ)": 66.6, "r²SCAN-D4": 61.0, "ωB97M(2)": 53.0, "CCSD(T)": 47.3}], "agreement": {"margin": 4.0, "all methods": {"on_each_member's_sign": {"agree": 5, "disagree": 0}, "on_each_pair's_order": {"agree": 2, "disagree": 0, "too_close_to_tell": 8}}, "PBE0-D3(BJ) against ωB97M-V": {"on_each_member's_sign": {"agree": 5, "disagree": 0}, "on_each_pair's_order": {"agree": 4, "disagree": 0, "too_close_to_tell": 6}, "mean_difference": 16.0, "mean_absolute_difference_as_percent_of_the_mean_size": 30.4, "mean_absolute_difference_in_changes_between_members_as_percent_of_their_mean_size": null}, "r²SCAN-D4 against ωB97M-V": {"on_each_member's_sign": {"agree": 5, "disagree": 0}, "on_each_pair's_order": {"agree": 4, "disagree": 0, "too_close_to_tell": 6}, "mean_difference": 11.4, "mean_absolute_difference_as_percent_of_the_mean_size": 21.7, "mean_absolute_difference_in_changes_between_members_as_percent_of_their_mean_size": null}, "ωB97M(2) against ωB97M-V": {"on_each_member's_sign": {"agree": 5, "disagree": 0}, "on_each_pair's_order": {"agree": 4, "disagree": 0, "too_close_to_tell": 6}, "mean_difference": 1.84, "mean_absolute_difference_as_percent_of_the_mean_size": 3.5, "mean_absolute_difference_in_changes_between_members_as_percent_of_their_mean_size": null}, "CCSD(T) against ωB97M-V": {"on_each_member's_sign": {"agree": 5, "disagree": 0}, "on_each_pair's_order": {"agree": 2, "disagree": 0, "too_close_to_tell": 8}, "mean_difference": -2.68, "mean_absolute_difference_as_percent_of_the_mean_size": 6.3, "mean_absolute_difference_in_changes_between_members_as_percent_of_their_mean_size": null}}}, {"quantity": "the saddle point's enthalpy over the separate reactants at 298 K, in kJ/mol", "methods_and_checks": ["Single points, in Gaussian bases, on PBE0-D3(BJ) structures, with shared vibrational and spin–orbit terms. CCSD(T) is in a triple-zeta basis, with MP2's correction to quadruple zeta. A member may never have been made. The check that follows covers only the members that are marked as within it. A check on 9 measured activation energies (of β-hydride elimination from alkyls of B, Al and Ga, and of the decay of SiH4, Si2H6 and GeH4) missed its marks, as only 5 gave a saddle in PBE0. With ωB97M-V added for such saddles, 9 of the same cases give one, and ωB97M-V is off by a mean of 10 kJ/mol (6.3%), and most on Si2H6, whose saddle lies under its products. Its changes between like molecules are 83% off, and too few are clear for a verdict."], "members": [{"member": "Li(OEt)", "ωB97M-V": 241.5, "PBE0-D3(BJ)": 238.0, "r²SCAN-D4": 235.4, "ωB97M(2)": 244.4, "CCSD(T)": 244.0}, {"member": "Cu(OEt)", "note": "CCSD(T) is unsure for Cu(OH), whose T1 diagnostic is 0.041.", "ωB97M-V": 227.7, "PBE0-D3(BJ)": 203.2, "r²SCAN-D4": 193.1, "ωB97M(2)": 228.2, "CCSD(T)": 219.2}, {"member": "Ag(OEt)", "note": "PBE0-D3(BJ) gave no saddle here that could be followed down to both sides, so for this barrier the structures and vibrations of the saddle and the reactants are ωB97M-V's. The DFT code warned of the saddle in ωB97M-V (changed spin), so that method's value is less sure. The DFT code warned of the saddle in ωB97M(2) (changed spin), so that method's value is less sure. The DFT code warned of the saddle in r²SCAN-D4 (changed spin, unstable start), so that method's value is less sure.", "ωB97M-V": 211.4, "PBE0-D3(BJ)": 184.5, "r²SCAN-D4": 174.8, "ωB97M(2)": 209.4, "CCSD(T)": 197.2}, {"member": "Ga(OEt)", "ωB97M-V": 265.7, "PBE0-D3(BJ)": 262.3, "r²SCAN-D4": 251.4, "ωB97M(2)": 265.9, "CCSD(T)": 268.1}, {"member": "In(OEt)", "ωB97M-V": 255.1, "PBE0-D3(BJ)": 249.9, "r²SCAN-D4": 246.3, "ωB97M(2)": 257.8, "CCSD(T)": 256.0}], "agreement": {"margin": 4.0, "all methods": {"on_each_member's_sign": {"agree": 5, "disagree": 0}, "on_each_pair's_order": {"agree": 10, "disagree": 0}}, "PBE0-D3(BJ) against ωB97M-V": {"on_each_member's_sign": {"agree": 5, "disagree": 0}, "on_each_pair's_order": {"agree": 10, "disagree": 0}, "mean_difference": -12.7, "mean_absolute_difference_as_percent_of_the_mean_size": 5.3, "mean_absolute_difference_in_changes_between_members_as_percent_of_their_mean_size": 50.0}, "r²SCAN-D4 against ωB97M-V": {"on_each_member's_sign": {"agree": 5, "disagree": 0}, "on_each_pair's_order": {"agree": 10, "disagree": 0}, "mean_difference": -20.1, "mean_absolute_difference_as_percent_of_the_mean_size": 8.4, "mean_absolute_difference_in_changes_between_members_as_percent_of_their_mean_size": 63.8}, "ωB97M(2) against ωB97M-V": {"on_each_member's_sign": {"agree": 5, "disagree": 0}, "on_each_pair's_order": {"agree": 10, "disagree": 0}, "mean_difference": 0.86, "mean_absolute_difference_as_percent_of_the_mean_size": 0.7, "mean_absolute_difference_in_changes_between_members_as_percent_of_their_mean_size": 9.0}, "CCSD(T) against ωB97M-V": {"on_each_member's_sign": {"agree": 5, "disagree": 0}, "on_each_pair's_order": {"agree": 10, "disagree": 0}, "mean_difference": -3.38, "mean_absolute_difference_as_percent_of_the_mean_size": 2.4, "mean_absolute_difference_in_changes_between_members_as_percent_of_their_mean_size": 32.6}}}]}